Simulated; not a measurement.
{"formula": "Sc2Ir6P", "space_group": "Fm-3m", "property": "optical response and colour of a metal", "method": {"name": "r²SCAN", "program": "dft", "known_error": "In our tests on 21 metals, its reflectance near 633 nm missed the measured one by 4 percentage points in the median, but by 19 to 28 in copper, TiN and AuAl₂, and in an earlier test by 38 in VN."}, "notes": ["The spectrum is that of independent particles, without local fields or spin–orbit coupling. The free electrons' damping isn't calculated, but taken as 0.1 eV. The transitions between bands are smeared by 0.1 eV, and their lifetimes, which would smooth peaks and dips, are left out.", "A reflectance is a flat surface's at normal incidence, and the colour is that of its mirror reflection in daylight. They and ε are means over polarisations. The film is free-standing and has that mean ε, and the sunlight is AM1.5G. The sphere is far smaller than the wavelength, and a value for a range is a mean over photon energy. The dip is the lowest clear local minimum from 390 to 750 nm, and its place is only rough.", "The lowest plasmon is taken as the first energy at which ε₁ rises through zero with an ε₂ under 2, or under 5 if that zero is sharp. The strongest peak of energy loss can lie far higher. Over 8 eV ε₁ often grazes zero, so the plasmon can be many eV wide, and another zero could have counted. Its energy hasn't been tested against measurement."], "structure": {"cell": {"a": 8.229}, "sites": [["Sc", "8c", 0.25, 0.25, 0.25], ["Ir", "24e", 0.2677, 0, 0], ["P", "4a", 0, 0, 0]], "relaxed_in": "r²SCAN", "starting_structure": "a calculated one from the Alexandria database"}, "values": {"unscreened_plasma_energy_of_free_electrons_eV": 3.77, "lowest_plasmon_eV": 23.14, "interband_onset_eV": null, "reflectance_percent": {"450 nm": 55, "550 nm": 63, "633 nm": 57, "650 nm": 57}, "permittivity_at_633_nm": {"ε1": 13, "ε2": 33}, "dip_in_reflectance": {"wavelength_nm": 390, "reflectance_percent": 51}, "interband_ε2": {"0.5 eV": 77, "0.75 eV": 24, "1 eV": 18, "1.25 eV": 24, "1.5 eV": 26, "2 eV": 34, "3 eV": 20, "5 eV": 10}, "colour_CIELAB": {"L*": 82, "a*": -3, "b*": 5, "C*": 6}, "sunlight_absorbed_by_an_opaque_piece_percent": 43, "daylight_through_a_10_nm_film_percent": 12, "absorption_of_a_small_sphere_in_water_um2_per_um3": {"400 to 700 nm": 9.7, "700 to 1350 nm": 3.4}, "mean_interband_ε2_from_800_to_2500_nm": 29}, "ground_state": {"method": "r²SCAN", "program": "dft", "energy_above_hull_meV_per_atom": 40, "magnetic_order": "none"}, "notes_on_the_results": {"notes": ["The mean ε₁ first rises through zero at 0.87 eV, but with an ε₂ of 22 that is too damped to count as a plasmon. The lowest zero that is sharp, or has little loss, is the plasmon at 23.14 eV.", "Up to 8 eV, the mean ε₂ of the transitions between bands has local peaks of 79 at 0.4 eV and 39 at 2.1 eV. It is already over 1 at 0.3 eV, the lowest energy that is looked at, so no onset is given. A clear window, in which it stays under 1 just above the plasmon, is looked for only where the plasmon lies under 5 eV.", "The absorption of a small sphere of it in water has no strong, clear peak between 0.5 and 5 eV, but rises to 52 μm² per μm³ by 5 eV. The sphere's plasmon needs ε₁ near −3.5 and a small ε₂."]}, "run_times": {"this_property": ["r²SCAN single point with independent-particle optics (9 atoms, 432 k-points, 149 bands, k·p interpolation between the k-points): 72 s on 4 vCPUs (AMD EPYC)."]}}